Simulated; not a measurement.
{"material": "amorphous La₆₀Al₂₁Hf₁₉ oxide", "family": "amorphous high-κ oxides", "design": {"base": "La", "second": "Al", "second_percent": 21, "third": "Hf", "third_percent": 19, "fourth": null, "fourth_percent": 0, "nitrogen": 0}, "nominal_atomic_percent": {"Al": 8.09, "Hf": 7.32, "La": 23.12, "O": 61.46}, "method": "One cell of this glass, which learned potentials quenched from the melt and DFT then relaxed. One cell's values scatter about the glass's. Springs kept the hot anions from pairing. So fast a quench leaves more disorder than a real glass has, and the composition may really crystallise or unmix. VASP then calculated the cells in r²SCAN+rVV10 at one k-point, without spin. A cell counts as relaxed if no force is over 0.15 eV/Å. A learned potential proposes how the ions follow a strain or a field, and directions in which it slides are pinned. That can leave one cell's modulus a fifth too high. The moduli are Voigt's averages, an upper bound. Neighbours are counted within 1.32 times the cation's usual distance to its three nearest anions, and their means are over the cations. The mean bond length averages each kind of bond's median. The formation energy is from the elements' crystals and molecules, whose runs had their own cutoff and k-meshes, with no correction. The electrons' responses are plain r²SCAN's. The spectrum is of independent electrons on a finer mesh, with the empty bands raised by HSE06's shift. Tauc's line is fitted where α is 30,000 to 200,000 per cm, and no gap is given where it ends well below the cells' lowest transitions. The index is at 633 nm, from ε∞ in a finite field, with that spectrum's dispersion.", "check_against_measurements": {"summary": "Against measurements on dense films and bulk glasses of oxides and oxynitrides, this method's mean error, and its root-mean-square error in a change, were: density 1% low and 5% (45 cases); Young's modulus 18% low and 21% (29 cases); index 1% high and 3% (34 cases); dielectric constant κ 3% low and 37% (76 cases); Tauc gap 13% low and 23% (31 cases, and 1 with no value). Over amorphous materials of all sorts, they were 1% high and 2% for 50 bond lengths, and 1% high and 13% for 53 coordination numbers. No formation energy or thermal conductivity was compared.", "properties": {"density": {"bar": "met", "least_change_taken_as_resolved": "12%"}, "Young's modulus": {"bar": "missed, with an error in a change of 21% (23% among films), against a bar of 11% and 64% for predicting no change", "least_change_taken_as_resolved": "26%"}, "refractive index": {"bar": "missed, with an error in a change of 4.1% among films, against a bar of 3.5% and 19% for predicting no change", "least_change_taken_as_resolved": "7%"}, "dielectric constant κ": {"bar": "missed, with an error in a change of 37% (45% among films), against a bar of 15% and 90% for predicting no change", "least_change_taken_as_resolved": "57%"}, "Tauc gap": {"bar": "missed, with an error in a change of 23%, against a bar of 9% and 39% for predicting no change", "least_change_taken_as_resolved": "26%"}, "mean bond length": {"bar": "missed, with an error in a change of 2.7% among films, against a bar of 2% and 22% for predicting no change", "least_change_taken_as_resolved": "4%"}, "mean coordination number": {"bar": "missed, with an error in a change of 13% (15% among films), against a bar of 10% and 69% for predicting no change", "least_change_taken_as_resolved": "17%"}}}, "known_limit": "In the comparison with measurements, five of nine films with much La or Zr had a calculated κ of 1.6 to 1.8 times the measured one, though two of LaLuO₃ had a third too little. So a rise in κ that comes from adding either may not be real.", "atoms_in_the_cell": {"Al": 8, "Hf": 7, "La": 22, "O": 59}, "density_g_per_cm3": 6.381, "youngs_modulus_gpa": 84.696, "mean_coordination": 6.324, "mean_bond_length_angstrom": 2.316, "formation_energy_ev_per_atom": -3.619, "bulk_modulus_gpa": 91.957, "shear_modulus_gpa": 31.45, "failures": [], "structure_from_the_learned_potential": {"cubic_cell_side_angstrom": 11.289, "positions_angstrom": {"Al": [[4.728, 3.554, 9.579], [3.835, 9.213, 9.75], [6.059, 4.359, 7.162], [9.435, 1.371, 11.068], [10.768, 9.992, 6.262], [10.8, 6.903, 9.939], [3.246, 4.874, 6.876], [7.154, 8.683, 4.405]], "Hf": [[10.649, 4.178, 1.098], [8.627, 7.038, 7.133], [8.776, 4.132, 5.622], [4.679, 4.658, 1.23], [5.845, 7.014, 9.773], [8.255, 10.825, 2.471], [10.56, 1.707, 4.241]], "La": [[5.051, 9.184, 1.284], [8.084, 4.215, 9.593], [7.725, 3.037, 2.462], [2.065, 3.838, 3.738], [1.158, 10.714, 2.573], [10.244, 1.174, 8.176], [6.887, 1.154, 6.07], [0.305, 4.345, 7.217], [1.969, 8.538, 7.241], [6.096, 0.967, 10.354], [0.72, 9.889, 10.261], [3.232, 1.605, 7.487], [1.881, 2.33, 10.892], [8.252, 9.334, 10.13], [5.682, 9.352, 7.16], [10.696, 7.343, 4.258], [1.499, 6.589, 1.491], [4.559, 0.86, 3.237], [3.147, 7.949, 3.969], [2.67, 6.046, 9.712], [5.998, 5.732, 4.321], [8.263, 6.723, 1.662]], "O": [[3.353, 4.084, 8.443], [4.642, 0.988, 5.704], [5.146, 0.138, 1.058], [9.977, 5.857, 6.052], [0.95, 7.676, 9.241], [6.671, 3.606, 5.577], [5.904, 7.985, 3.303], [10.119, 0.065, 2.981], [7.214, 7.406, 5.613], [1.349, 4.058, 1.523], [7.196, 7.927, 8.366], [8.313, 1.074, 1.069], [5.553, 9.285, 10.195], [10.108, 2.946, 2.557], [9.48, 3.293, 7.505], [10.218, 8.261, 10.895], [4.796, 5.323, 6.323], [0.186, 10.269, 7.883], [3.18, 10.3, 8.559], [3.458, 10.04, 2.976], [10.717, 2.588, 11.044], [2.864, 8.844, 11.155], [3.462, 4.175, 10.95], [9.97, 11.155, 10.303], [3.849, 8.507, 5.927], [1.41, 6.176, 4.057], [8.718, 4.526, 0.588], [2.447, 3.567, 6.043], [10.962, 3.479, 5.2], [0.319, 5.55, 10.774], [4.656, 6.533, 0.028], [5.945, 3.358, 10.981], [7.654, 5.182, 7.194], [0.741, 9.198, 5.27], [4.27, 3.127, 2.54], [8.636, 2.301, 4.691], [10.534, 6.066, 2.062], [7.482, 7.062, 10.874], [6.907, 0.736, 3.339], [3.685, 5.85, 2.591], [8.599, 8.872, 3.402], [0.945, 8.426, 2.563], [1.43, 0.275, 0.457], [7.547, 9.62, 1.015], [2.053, 6.086, 7.271], [6.445, 5.096, 2.05], [9.634, 6.29, 8.808], [6.867, 11.102, 8.208], [6.731, 10.123, 5.278], [5.78, 2.851, 8.089], [8.295, 5.154, 3.918], [8.363, 1.951, 9.786], [10.28, 0.356, 5.852], [3.963, 1.813, 9.712], [1.011, 2.178, 8.462], [5.729, 5.181, 8.993], [9.646, 8.643, 6.451], [4.08, 7.72, 8.765], [1.275, 1.5, 3.772]]}}, "structure_relaxed_by_dft": {"cubic_cell_side_angstrom": 11.246, "positions_angstrom": {"Al": [[4.71, 3.522, 9.529], [3.79, 9.185, 9.714], [6.019, 4.345, 7.114], [9.401, 1.377, 11.055], [10.717, 9.963, 6.226], [10.757, 6.851, 9.898], [3.204, 4.819, 6.831], [7.165, 8.654, 4.398]], "Hf": [[10.617, 4.18, 1.1], [8.586, 7.013, 7.099], [8.751, 4.131, 5.591], [4.679, 4.648, 1.21], [5.8, 6.999, 9.697], [8.221, 10.782, 2.463], [10.529, 1.72, 4.222]], "La": [[5.032, 9.135, 1.274], [8.032, 4.229, 9.559], [7.684, 3.044, 2.464], [2.092, 3.857, 3.715], [1.158, 10.685, 2.576], [10.108, 1.131, 8.148], [6.928, 1.171, 6.099], [0.274, 4.3, 7.245], [1.939, 8.487, 7.207], [6.111, 0.969, 10.346], [0.699, 9.853, 10.224], [3.17, 1.535, 7.456], [1.852, 2.333, 10.832], [8.214, 9.3, 10.053], [5.637, 9.399, 7.127], [10.642, 7.297, 4.234], [1.505, 6.609, 1.45], [4.558, 0.845, 3.291], [3.13, 7.925, 3.972], [2.665, 6.0, 9.654], [5.974, 5.719, 4.279], [8.245, 6.757, 1.614]], "O": [[3.32, 4.031, 8.396], [4.665, 0.828, 5.81], [5.182, 0.127, 1.111], [9.947, 5.84, 6.04], [0.947, 7.632, 9.211], [6.632, 3.596, 5.531], [5.91, 8.0, 3.282], [10.076, 0.085, 2.959], [7.209, 7.356, 5.567], [1.367, 4.057, 1.513], [7.132, 7.906, 8.303], [8.252, 1.072, 1.072], [5.514, 9.279, 10.13], [10.072, 2.943, 2.557], [9.383, 3.26, 7.474], [10.17, 8.195, 10.866], [4.743, 5.281, 6.26], [0.165, 10.232, 7.853], [3.109, 10.264, 8.527], [3.452, 10.007, 2.965], [10.681, 2.58, 11.028], [2.832, 8.778, 11.12], [3.462, 4.144, 10.892], [9.911, 11.108, 10.293], [3.841, 8.505, 5.921], [1.422, 6.165, 4.047], [8.698, 4.535, 0.578], [2.42, 3.495, 6.014], [10.897, 3.487, 5.194], [0.332, 5.489, 10.703], [4.622, 6.506, 0.02], [5.932, 3.365, 10.947], [7.6, 5.18, 7.152], [0.74, 9.187, 5.229], [4.302, 3.117, 2.557], [8.602, 2.298, 4.667], [10.515, 6.07, 2.042], [7.437, 7.005, 10.783], [6.895, 0.737, 3.365], [3.709, 5.84, 2.603], [8.604, 8.83, 3.383], [0.922, 8.414, 2.528], [1.434, 0.275, 0.448], [7.532, 9.55, 0.997], [2.018, 6.041, 7.227], [6.442, 5.108, 2.013], [9.594, 6.236, 8.766], [7.012, 11.056, 8.237], [6.788, 10.089, 5.292], [5.805, 2.837, 8.06], [8.281, 5.155, 3.891], [8.328, 1.965, 9.781], [10.205, 0.36, 5.824], [3.974, 1.782, 9.665], [0.94, 2.146, 8.439], [5.655, 5.163, 8.931], [9.608, 8.614, 6.437], [4.042, 7.709, 8.712], [1.289, 1.497, 3.775]]}}, "run_times": ["melt and quench on the learned potential PET-MAD-S 1.6 (with VASP's single points, to correct its pressure), 6 runs (96 to 101 atoms): 5,032 to 9,600 s each on 4 vCPUs (AMD EPYC, Intel Xeon).", "r²SCAN+rVV10 relaxation in VASP, 6 runs (96 to 101 atoms): 751 to 2,439 s each on 16 vCPUs (AMD EPYC, Intel Xeon).", "r²SCAN response to a field in VASP, 4 runs (96 to 101 atoms): 2,713 to 3,928 s each on 16 vCPUs (AMD EPYC).", "r²SCAN+rVV10 force constants in VASP, 4 runs (96 to 101 atoms): 1,055 to 1,913 s each on 16 vCPUs (AMD EPYC, Intel Xeon).", "r²SCAN+rVV10 elastic constants in VASP, with no result: 2,189 s on 16 vCPUs (AMD EPYC).", "HSE06 levels in VASP, 4 runs (96 to 101 atoms): 355 to 635 s each on 16 vCPUs (AMD EPYC).", "r²SCAN optical spectrum in VASP, 4 runs (96 to 101 atoms): 1,140 to 1,448 s each on 16 vCPUs (AMD EPYC, Intel Xeon).", "r²SCAN+rVV10 elastic constants in VASP, 5 runs (96 to 101 atoms): 1,337 to 2,913 s each on 16 vCPUs (AMD EPYC, Intel Xeon)."]}